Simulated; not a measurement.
{"defect": "a regular Ga atom, as a place where a carrier may trap itself", "place": "6.1 Å into the amorphous InGaZnO₄ from interface 2, amorphous InGaZnO₄ over amorphous SiO₂", "stack": "amorphous SiO₂ on amorphous InGaZnO₄ (model 2)", "series": ["regular sites of one stack as traps, in a stack of amorphous SiO₂ on amorphous InGaZnO₄ (model 2)"], "model": "The clean cell has 245 atoms and is 11.0 × 11.0 Å in the plane. It repeats 14 Å of amorphous InGaZnO₄ and 13 Å of amorphous SiO₂, with no vacuum. The periodic stack has 14 Å of amorphous InGaZnO₄ and 13 Å of amorphous SiO₂, with two abrupt interfaces and no hydrogen. Both glasses were melted and quenched together, with walls to keep their cations from mixing, on the learned potential NEP89, and then annealed on the learned potential PET-MAD, while a restraint kept the layers from polarising along the normal. This one was chosen from 8 that r²SCAN relaxed, by their energies, gaps, built-in fields and odd coordinations. r²SCAN aged it by keeping whichever of 280 local disturbances lowered it, and relaxed its atoms and its period at a fixed area. It is one model of many possible local structures.", "method": "Plane-wave PAW DFT in our DFT code, with waves that fade out about a cutoff of 510 eV and end at 561, the one k-point (¼, ¼, ¼) and 0.01 eV of Gaussian smearing. The meta-GGA r²SCAN and the screened hybrid HSE06 each relaxed all the atoms, at a fixed lattice. The learned potential PET-MAD, which knows no charge, relaxed 40 starts near this site and proposed 10 forms. Rough neutral single points, and then the relaxed states' orbitals, suggested which charges could be stable with the Fermi level between about -0.3 and 2.9 eV on HSE06's scale below. No charge past ±4 was tried, nor past ±2 in a cell that differs from the clean one only by an O atom or an added H. r²SCAN relaxed the likeliest forms, and some that were built by rule, with the charge 0 or −1. In each charge that it held, it also relaxed any new form among the lowest two that another learned potential found from those forms and 32 or more distortions. That search had two rounds, whose starts and forms are counted together, repeats included. The second had more and other distortions, and handed up to twice as many forms to r²SCAN. HSE06 relaxed the lowest of them and further starts, with the charge 0 or −1. Each charge's lowest state was then solved again, in every functional, with a free spin and a search for lower electronic states. A charge counts only if it stays at the defect. Its periodic images are removed by this study's own solution of Komsa and Pasquarello's model, with a Gaussian charge and a fitted dipole between layers of calculated permittivity, lined up at the far atoms. As a check, HSE06 relaxed each state again in a cell of twice the area, without that search. A layer's band edges are calculated apart, in the same functional on a k-mesh, and lined up by the potential at its inner atoms. They are the bulk material's, and lack a thin layer's confinement, though a monolayer's are those of the lone sheet. A crystal's have r²SCAN's shift from spin–orbit coupling, which nothing else has, and a glass's lie in the tails of its bands. No energy has vibrations or temperature.", "known_errors": "Against 10 measured levels of dangling bonds at Si and SiC under SiO₂, HSE06 was 0.58 eV off on average (28% of the gap). That failed our check, as it did no better between like cases than predicting no change. On Si its +1/0 levels were on average 0.31 eV too low (28%), and its 0/−1 levels 0.13 eV too high (12%). On SiC those of a C adatom over a second-layer C, which may not be the measured centre, were 2.01 eV too high (62%). Against 46 measured levels of main-group defects in bulk crystals, placed in the middle of such stacks' channels, HSE06 gave a value for 43, and was 0.13 eV off on average (7% of the gap). That missed our marks, but beat predicting no change between like cases. Against 24 measured levels of transition metals placed likewise, HSE06 was 0.18 eV off on average (13% of the gap). That passed our check. Against 9 measured levels in insulators, which are less surely assigned, HSE06 gave a value for 7, and was 0.54 eV off on average (8% of the insulator's calculated gap), mostly too low. That missed our marks, but beat predicting no change between like cases. Against 36 measured valence offsets at insulators, HSE06 was 0.73 eV off on average (36% of their size), mostly too low. That missed our marks, but beat predicting no change between like cases. HSE06's isotropic hyperfine couplings were a median of 22% from 9 measured ones. That missed our marks, but beat predicting no change between like cases. This stack's HSE06 barrier for holes from amorphous InGaZnO₄ into amorphous SiO₂, as a mean over its interfaces, is 0.48 eV (30%) under one laboratory's measurement. A 4×4 k-mesh moved r²SCAN's formation energies of seven defects by up to 0.03 eV (about 1%) in a stack on Si that is 12 Å wide, and a Si vacancy's by 0.18 eV (about 5%) in one of 11 Å. The search for forms had one round unless the method says two, and it can miss a lower one, above all in a glass. After one round, a harder search put some charge over 0.1 eV lower in r²SCAN in 18 of 70 random defects, by 0.55 eV on average (19% of those formation energies) and up to 1.3. After two, a third round did so in 8 of 50 others, by 0.47 eV on average (23% of those formation energies) and up to 1.0. A state with fewer than two unpaired electrons had our DFT code's light search for lower electronic states, and its standard one lowered none of 180 such states. In 139 defects, VASP's r²SCAN levels on the same structures differed by 0.02 eV on average (0.8% of the first layer's HSE06 gap).", "notes": ["The clean stack has this site as it stands, so the formation energies are only those of charging or reshaping it.", "None of the other charges that were tried gave HSE06 a deep level in that range. This cell can't show a shallow level."], "conventions": "Edges, levels and orbitals count from each functional's own valence edge of amorphous InGaZnO₄, where that layer comes nearest to the defect. A formation energy has the Fermi level there. Atoms keep their numbers in the clean stack. The near atoms' places count from the defect's centre, with z across the layers. Each is at its periodic image nearest that, so a bond may cross the cell's edge. An IAO charge is an atom's charge in our DFT code's intrinsic atomic orbitals.", "the_site_in_the_clean_stack_in_HSE06": {"atoms": [{"atom": "Ga13", "bonds_angstrom": ["O 1.825", "O 1.860", "O 1.875", "O 1.911"], "bond_angles_degrees": [101.5, 104.9, 105.0, 113.6, 114.3, 116.1], "iao_charge": 1.03}]}, "band_edges_eV": {"HSE06": {"amorphous InGaZnO₄": {"valence": 0.0, "conduction": 2.62}, "amorphous SiO₂": {"valence": -0.75, "conduction": 6.72}}, "HISS": {"amorphous InGaZnO₄": {"valence": 0.0, "conduction": 3.55}, "amorphous SiO₂": {"valence": -0.89, "conduction": 7.65}}, "TASK": {"amorphous InGaZnO₄": {"valence": 0.0, "conduction": 2.47}, "amorphous SiO₂": {"valence": -0.94, "conduction": 7.55}}, "r²SCAN": {"amorphous InGaZnO₄": {"valence": 0.0, "conduction": 1.51}, "amorphous SiO₂": {"valence": -0.72, "conduction": 5.65}}}, "lowest held charges as the Fermi level rises through the gap of amorphous InGaZnO₄": {"HSE06": ["0"], "HISS": ["0"], "TASK": ["0"], "r²SCAN": ["0"]}, "charge_states": [{"charge": "0", "formation_energy_eV": {"HSE06": 0.0, "HISS": 0.0, "r²SCAN": 0.0}, "in_HSE06": {"net_spin_moment_mu_B": 0, "atoms": [{"atom": "Ga13", "bonds_angstrom": {"O89": 1.825, "O63": 1.86, "O66": 1.874, "O115": 1.911}, "bond_angles_degrees": [101.5, 104.9, 105.0, 113.6, 114.3, 116.0], "iao_charge": 1.03, "iao_charge_in_the_clean_stack": 1.03}], "largest_move_of_a_host_atom_angstrom": {"within 5 Å": 0.0, "beyond": 0.0}, "included_correction_for_periodic_images_eV": 0.0, "near_atoms_angstrom": {"Ga13": [0.0, 0.0, 0.0], "O89": [0.04, 0.49, 1.76], "O63": [-0.43, -1.81, 0.13], "O66": [1.79, 0.03, -0.55], "O115": [-1.22, 1.02, -1.06], "Zn48": [0.55, -1.12, 2.74], "Ga7": [-1.89, -2.13, 1.26], "Zn49": [2.03, -1.23, -2.12], "O71": [-2.91, -0.61, 1.24], "Ga15": [0.18, 2.33, 2.23], "O219": [0.74, -0.29, -3.17], "In37": [0.1, 1.64, -2.94], "O230": [1.18, 3.06, 0.9], "Ga10": [2.97, 1.51, -0.81], "Zn45": [-0.86, -2.81, -1.88], "In26": [-2.68, -0.01, -2.3], "O178": [1.68, 2.63, -1.72]}}, "change of HSE06's formation energy in a cell of twice the area, eV": 0.0}], "charges_tried_and_not_held": {"HSE06": {"−1": "an electron lay in the stack's own empty states, wholly or in part"}, "r²SCAN": {"−1": "an electron lay in the stack's own empty states, wholly or in part"}}, "run_times": ["r²SCAN relaxation in our DFT code, 5 runs (245 atoms): 64 to 171 s each on 16 vCPUs (AMD EPYC, Intel Xeon).", "search of the defect's forms with the learned potential PET-MAD, 2 runs (245 atoms): 128 to 198 s each on 16 vCPUs (Intel Xeon).", "r²SCAN single point with a search for lower states in our DFT code, 2 runs (245 atoms): 119 to 174 s each on 16 vCPUs (AMD EPYC).", "r²SCAN rough single points on the proposed forms in our DFT code, 2 runs (245 atoms): 32 to 85 s each on 16 vCPUs (AMD EPYC, Intel Xeon).", "relaxations with a learned potential, and not DFT, 2 runs (245 atoms): 8 to 13 s each on one shared H100.", "HSE06 relaxation in our DFT code (245 atoms): 499 s on 16 vCPUs (AMD EPYC).", "HSE06 single point with a search for lower states in our DFT code, 2 runs (245 atoms): 36 to 38 s each on one H200.", "HSE06 relaxation in our DFT code, 4 runs (245 to 490 atoms): 26 to 31 s each on one H200.", "HISS single point with a search for lower states in our DFT code, 2 runs (245 atoms): 51 to 61 s each on one H200.", "TASK single point with a search for lower states in our DFT code, 2 runs (245 atoms): 170 to 207 s each on 16 vCPUs (AMD EPYC, Intel Xeon)."]}